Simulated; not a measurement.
{"formula": "SrNiSi", "space_group": "P2_13", "property": "plasma frequency and Fermi velocity", "method": {"name": "r²SCAN", "program": "The DFT code and BoltzTraP2 26.3.1", "known_error": "In our tests on 28 metals, its plasma frequencies missed the measured ones by 13% in the median and were mostly too high, most of all in the magnets Fe and FeSn, at 1.7 and 2.6 times the measured."}, "notes": ["BoltzTraP2 interpolated the bands from 152 irreducible k-points. The sums over the Fermi surface are at 300 K, without spin–orbit coupling. The plasma frequency is Drude's, unscreened. All electrons are taken to have one mean free path λ, which isn't calculated. Correlations that make electrons heavier are left out."], "values": {"plasma_frequency_eV": 2.47, "rms_fermi_velocity_1e5_m_per_s": 4.97, "resistivity_times_mean_free_path_1e-16_ohm_m2": 40.3}, "structure": {"cell": {"a": 6.287}, "sites": [["Sr", "4a", 0.1105, 0.1105, 0.1105], ["Ni", "4a", 0.8431, 0.8431, 0.8431], ["Si", "4a", 0.4035, 0.4035, 0.4035]], "relaxed_in": "r²SCAN", "starting_structure": "a calculated one from the Open Quantum Materials Database"}, "ground_state": {"method": "r²SCAN", "program": "dft", "energy_above_hull_meV_per_atom": 0, "magnetic_order": "none"}, "notes_on_the_results": {"notes": ["On their own k-mesh, these sums have 0.20 states per eV and atom at the Fermi level."]}, "run_times": {"this_property": ["r²SCAN single point with band energies (12 atoms, 250 k-points, bands at 35 k-points): 26 s on 4 vCPUs (AMD EPYC).", "r²SCAN single point with band energies, 4 runs (12 atoms, 250 k-points): from 10 s (bands at 60 k-points) to 25 s (bands at 320 k-points) on 16 vCPUs (AMD EPYC), summing to 75 s.", "BoltzTraP2, band interpolation and Boltzmann transport, 3 runs (12 atoms, 6 bands): from 3 s (35 irreducible k-points) to 4 s (60 irreducible k-points) on 4 vCPUs (AMD EPYC), summing to 10 s.", "Together these used 22 vCPU-minutes."]}}